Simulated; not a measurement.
{"formula": "AgZn6Ga2", "space_group": "Immm", "property": "electric field gradients and quadrupole couplings", "method": {"name": "r²SCAN", "program": "dft", "known_error": "In our tests on 74 crystals, 83 quadrupole couplings of various elements lay typically 10% from the measured ones, and within 25% four times in five, though small ones can be far off."}, "notes": ["The gradients are for atoms at rest. Vzz is the tensor's principal value of largest size. A coupling is the size of eQVzz/h, for the isotope's tabulated quadrupole moment Q (Stone, IAEA, INDC(NDS)-0833, 2021). A site's number counts its element's sites in the structure's order."], "caution": "Some of these results are doubtful; see the notes after them.", "structure": {"cell": {"a": 4.265, "b": 7.06, "c": 9.786}, "sites": [["Ag", "2a", 0, 0, 0], ["Zn", "4h", 0, 0.282, 0.5], ["Zn", "8l", 0, 0.3123, 0.1526], ["Ga", "4i", 0, 0, 0.2941]], "relaxed_in": "r²SCAN", "starting_structure": "a calculated one from the Alexandria database"}, "values": {"sites": {"Ag": {"Vzz_1e21_V_per_m2": -3.09, "asymmetry": 0.42}, "Zn1": {"Vzz_1e21_V_per_m2": -4.01, "asymmetry": 0.81, "isotope": "67Zn", "quadrupole_coupling_size_MHz": 11.8, "highest_NQR_line_MHz": 3.23}, "Zn2": {"Vzz_1e21_V_per_m2": 4.17, "asymmetry": 0.52, "isotope": "67Zn", "quadrupole_coupling_size_MHz": 12.3, "highest_NQR_line_MHz": 3.53}, "Ga": {"Vzz_1e21_V_per_m2": 5.47, "asymmetry": 0.07, "Vzz_axis": "along c", "isotope": "69Ga", "quadrupole_coupling_size_MHz": 22.6, "highest_NQR_line_MHz": 11.3}}}, "ground_state": {"method": "r²SCAN", "program": "dft", "energy_above_hull_meV_per_atom": 48, "magnetic_order": "none"}, "notes_on_the_results": {"notes": ["By Löwdin's projections, Ga's p orbital along the axis of Vzz holds 1.07 electrons, and the two across it 1.20 each on average. These counts move charge from anions to cations, so they compare only between sites with like neighbours, and to about 0.03 electron. In our tests an imbalance of under 0.2 electron followed the gradient poorly.", "At Ag, Zn1 and Zn2, a coarser mesh of k-points may change the gradient by up to a quarter, or by 0.04 × 10²¹ V/m² where it is small.", "Where the asymmetry is near 1, Vzz's sign and axis say little."]}, "run_times": {"this_property": ["r²SCAN single point with electric field gradients, 2 runs (9 atoms): 14 s (1,215 k-points) and 24 s (2,700 k-points) on 16 vCPUs (AMD EPYC).", "r²SCAN single point (9 atoms, 576 k-points): 30 s on 4 vCPUs (AMD EPYC).", "Together these used 12 vCPU-minutes."]}}